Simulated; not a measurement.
{"formula": "La2MgIr4As3", "space_group": "P-4m2", "property": "Bader charges", "method": {"name": "r²SCAN, with Bader's analysis of the density", "program": "our DFT code", "known_error": "In our tests on over 100 crystals, our DFT code's and VASP's mean charges of an element differed by 0.01 e in the median, and by about 0.3 e at most, in perchlorates, where our DFT code's match a calculation with all the electrons."}, "notes": ["Sites are numbered by element in the order of the structure's list, and are given only where an element's atoms differ by 0.05 e or more.", "A Bader charge is not an oxidation state: in a salt it's usually smaller, and in an alloy it also counts how the atoms share the space.", "Our own script averages the atoms' charges, and gives any maximum of the density on a bond between two like atoms of a non-metal or metalloid to those atoms.", "Electrons between the atoms, as in an electride, count as an atom's unless the density has a maximum there.", "The values leave out spin–orbit coupling."], "values": {"mean_charges_e": {"La": 1.6, "Mg": 1.58, "Ir": -1.01, "As": -0.24}, "charges_of_unlike_sites_e": {"Ir1": -0.55, "Ir2": -0.57, "Ir3": -1.47, "As1": -0.58, "As2": -0.07}, "mean_basin_volumes_Å3": {"La": 20.1, "Mg": 5.6, "Ir": 22.5, "As": 17.4}}, "structure": {"cell": {"a": 4.156, "c": 10.873}, "sites": [["La", "2g", 0, 0.5, 0.252], ["Mg", "1a", 0, 0, 0], ["Ir", "1c", 0.5, 0.5, 0.5], ["Ir", "1d", 0, 0, 0.5], ["Ir", "2g", 0, 0.5, 0.8524], ["As", "1b", 0.5, 0.5, 0], ["As", "2g", 0, 0.5, 0.6304]], "relaxed_in": "r²SCAN", "starting_structure": "a calculated one from the Alexandria database"}, "ground_state": {"method": "r²SCAN", "program": "our DFT code", "energy_above_hull_meV_per_atom": 83, "magnetic_order": "none"}, "run_times": {"this_property": ["Our DFT code, r²SCAN single point with Bader charges (10 atoms, 432 k-points): 44 s on 4 vCPUs (AMD EPYC)."]}}